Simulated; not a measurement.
{"formula": "CsSbO(OH)4", "space_group": "P-1", "property": "effective masses", "method": {"name": "r²SCAN without spin–orbit coupling or phonons, as the bare bands' conductivity masses, averaged over each edge's carriers at 300 K", "program": "The DFT code and BoltzTraP2 26.3.1", "known_error": "We have no test on bands as narrow as its holes', whose masses depend strongly on the functional, and whose real carriers often hop as small polarons, while in our tests the electrons' masses of 12 semiconductors were 8% off HSE06's."}, "notes": ["A carrier's mass is the harmonic mean over directions.", "The distance to the next band is the least at one k-point, among the states within 0.1 eV of the edge.", "A density-of-states mass gives the effective density of states at 300 K, and can lie under the conductivity mass where a band isn't parabolic.", "Coordinates of k are in the reciprocal axes of the conventional cell.", "The remaining notes are on the crystal's structure and ground state.", "The gap in r²SCAN is typically 20 to 30% too narrow, by our tests."], "caution": "Some of these results are doubtful; see the notes after them.", "values": {"electron_mass_mₑ": 0.5, "electron_masses_by_direction_mₑ": {"at 18° from [01−1]": 0.45, "at 15° from [1−1−1]": 0.51, "at 22° from [110]": 0.56}, "electron_density_of_states_mass_mₑ": 0.5, "effective_density_of_conduction_states_at_300_K_per_cm3": 8.8e+18, "conduction_bottom_at": "Γ", "distance_to_the_next_conduction_band_eV": 2.13, "hole_mass_mₑ": 23, "hole_masses_by_direction_mₑ": {"at 11° from the normal to the ab plane": 15, "at 18° from [110]": 25, "at 18° from a": 42}, "hole_density_of_states_mass_mₑ": 16, "effective_density_of_valence_states_at_300_K_per_cm3": 1.6e+21, "valence_top_at": "zone-boundary point k = (0.5, 0, −0.5)", "distance_to_the_next_valence_band_eV": 0.01}, "structure": {"cell": {"a": 6.514, "b": 6.559, "c": 7.506, "alpha": 90.54, "beta": 109.49, "gamma": 112.58}, "sites": [["Cs", "2i", 0.1684, 0.0159, 0.2868], ["Sb", "2i", 0.4603, 0.6332, 0.1423], ["O", "2i", 0.2212, 0.5579, 0.2667], ["O", "2i", 0.2477, 0.7308, 0.9358], ["O", "2i", 0.3158, 0.3251, 0.9959], ["O", "2i", 0.3321, 0.4541, 0.6331], ["O", "2i", 0.3679, 0.0573, 0.7222], ["H", "2i", 0.0833, 0.6171, 0.8752], ["H", "2i", 0.2792, 0.5216, 0.3956], ["H", "2i", 0.2733, 0.5435, 0.6886], ["H", "2i", 0.3399, 0.9484, 0.8103]], "relaxed_in": "r²SCAN", "starting_structure": "a calculated one from the Materials Project"}, "ground_state": {"method": "r²SCAN", "program": "dft", "energy_above_hull_meV_per_atom": 0, "magnetic_order": "none"}, "notes_on_the_results": {"notes": ["HSE06 puts the valence top at zone-boundary point k = (0, 0.5, 0), so the holes' masses may differ from these."]}, "run_times": {"this_property": ["r²SCAN single point with band energies, 5 runs (22 atoms, 48 k-points): from 13 s (bands at 207 k-points) to 21 s (bands at 320 k-points) on 16 vCPUs (AMD EPYC), summing to 77 s.", "BoltzTraP2, band interpolation and Boltzmann transport (22 atoms, 6 bands, 510 irreducible k-points): 5 s on 4 vCPUs (AMD EPYC).", "Together these used 21 vCPU-minutes."]}}